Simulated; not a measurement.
{"step": "CNH* → NH* + C*", "face": "Mo₅Si₃(110)", "about": "Part of a network of reactions for the thermal atomic layer deposition of Mo5Si3 on itself. The slab was cut from the crystal at rev-vdW-DF2's lattice (a = 9.661, c = 4.905 Å), and is 6.8 Å thick, with its lowest 39% of atoms held and Si outermost. In rev-vdW-DF2 it had the lowest surface energy of 18 endings of 3 low-index faces that aren't polar, each in its smallest cell, at chemical potentials midway between those of the film's equilibria with its two neighbouring solids. In rev-vdW-DF2's tests of this slab with Cl, CO and an adatom, a finer k-mesh than the energies' moved an energy of adsorption by up to 0.01 eV (0.7%), a wider cell (where the site was the same) by 0.010 eV (0.5%), and more held layers by 0.11 eV (5.8%), where the percentages are of those energies' mean size.", "method": "Plane-wave PAW DFT in our DFT code. rev-vdW-DF2 made the structures and vibrations, from starts that learned potentials proposed, and r²SCAN+rVV10, optB88-vdW and RPBE are single points on those structures. optB88-vdW is close kin to rev-vdW-DF2, so their agreement shows little, and RPBE has no dispersion, so it binds large fragments too weakly. A star marks what is adsorbed. Each fragment is alone in its cell on a clean face, where a film that grows is crowded and rough. Energies are electronic, with no zero-point energy unless they say so. The slab is Mo30Si24, with its lowest 21 atoms held, in a cell of 1.01 nm² by 22.5 Å, with a dipole correction. Its k-mesh is 2×2 shifted for structures and 3×3 for energies, which are extrapolated from a Gaussian smearing of 0.2 eV. Each energy had a search for lower electronic states. rev-vdW-DF2's also tested for a magnet, and the other methods have spin only where it found one. Wavenumbers are with the slab held still, so by the reduced mass the stretch of a bond to one of its atoms is too low, by up to about half where that atom is much the lighter. Reactants and products are each at their lowest found, and apart, from runs that aren't among those timed here. Atoms count as bonded within 1.22 times the sum of their covalent radii plus 0.1 Å, and hollows of different stacking aren't told apart.", "search": "The learned potential PET-MAD began 18 scans and 40 guesses with the bonds half made, and refined the lowest, which it also tried at 24 other places. Another learned potential climbed from 32 copies of the lowest tops. DFT tried 3 of the lowest paths, and a lower one may exist. Moves between sites and conformers are taken to be faster than the step. One calculator jumped between all these structures, which is the likely cause of any warning on its trajectory's energy.", "known_errors": ["Against 15 barriers of small molecules on Ru, Rh, Ir and NiAl, derived from measurements (three are those of functionals that match molecular beams, one of them RPBE), the mean absolute error was 0.41 eV (46% of the mean size) in rev-vdW-DF2, 0.50 (55%) in r²SCAN+rVV10, 0.35 (39%) in optB88-vdW and 0.16 (18%) in RPBE. On average rev-vdW-DF2 put the 7 from the gas 0.56 eV (77%) too low, the 5 splittings on the surface 0.29 eV (31%) too low and the 3 recombinations 0.28 eV (22%) too high. In rev-vdW-DF2, 29 differences between them of over 0.2 eV (0.87 on average) were 58% off, and 86% had the right sign. So rev-vdW-DF2 missed our pass mark (0.2 eV and 25%, with differences under 50% off and 85% right in sign). RPBE met it. Trends between faces are barely tested. No measured case had a halogen, a precursor or a large ligand, or was on Mo or a silicide.", "A random 162 steps were searched again on PET-MAD alone, about three times as hard and from another seed. In rev-vdW-DF2 its top was over 0.1 eV lower (about 14% of a typical barrier) in 24, and that much higher in 11. Only 10 of the lower ones were converged saddles that lead to the products, and those were at most 0.5 eV lower.", "As a test of the program alone, VASP made r²SCAN+rVV10 single points on the same structures for 1099 steps of smaller fragments without spin. Its barriers differed from our DFT code's by a mean 0.004 eV (0.6% of their mean size), and by at most 0.03."], "outcome": "The top is a saddle that was converged on DFT's forces, with a negative curvature along its mode. DFT relaxations from its two sides gave the structures before and after it. Those could stop at 0.05 eV/Å, so either may be a shelf and no true minimum.", "top_above_the_reactants_eV": {"rev-vdW-DF2": 1.35, "r²SCAN+rVV10": 1.39, "optB88-vdW": 1.42, "RPBE": 1.58, "range": "0.23 eV, 16% of their mean size (0.07 eV without RPBE)"}, "reaction_energy_eV": {"rev-vdW-DF2": -0.58, "r²SCAN+rVV10": -0.68, "optB88-vdW": -0.58, "RPBE": -0.39, "range": "0.29 eV, 52% of their mean size (0.10 eV without RPBE)", "signs": "agree"}, "rates": {"about": "By transition-state theory, at kT/h over the highest in free energy of the top and the two sides, with no tunnelling, diffusion or count of equivalent paths. Where two fragments meet, a constant is per site, and is to be multiplied by both coverages. The adsorbate's atoms vibrate harmonically on a rigid slab, with imaginary modes and those under 50 cm⁻¹ raised to that, which understates the entropy of what is loosely bound.", "°C": [200, 300, 400], "forward": {"rev-vdW-DF2_zero_point_change_to_the_top_eV": -0.04, "rev-vdW-DF2_prefactor_over_the_top_at_300_°C_per_s": "2.9e+12", "log10_rate_constant_per_s": {"rev-vdW-DF2": [-1.4, 1.0, 2.7], "r²SCAN+rVV10": [-1.9, 0.7, 2.4], "optB88-vdW": [-2.2, 0.4, 2.2], "RPBE": [-3.9, -1.0, 1.0], "range": [2.5, 2.0, 1.7], "range_without_RPBE": [0.8, 0.6, 0.5]}}, "backward": {"rev-vdW-DF2_zero_point_change_to_the_top_eV": -0.05, "rev-vdW-DF2_prefactor_over_the_top_at_300_°C_per_s": "1.6e+13", "log10_rate_constant_per_s": {"rev-vdW-DF2": [-6.8, -3.3, -0.8], "r²SCAN+rVV10": [-8.4, -4.6, -1.9], "optB88-vdW": [-7.7, -4.0, -1.4], "RPBE": [-7.3, -3.7, -1.1], "range": [1.6, 1.3, 1.1], "range_without_RPBE": [1.6, 1.3, 1.1]}}}, "in_rev-vdW-DF2": {"apart": {"CNH*": "C to 2 Mo; N to 1 Mo", "C*": "C to 2 Mo and 1 Si", "NH*": "N to 2 Mo and 1 Si"}, "along_the_path": {"before": {"eV_against_the_top_on_the_structures_mesh": -1.03, "parting_C1–N2_Å": 1.33, "bonded": "C to 2 Mo and 1 Si; N to 2 Mo"}, "top": {"eV_against_the_top_on_the_structures_mesh": 0.0, "parting_C1–N2_Å": 1.71, "bonded": "C to 2 Mo and 1 Si; N to 2 Mo and 1 Si"}, "after": {"eV_against_the_top_on_the_structures_mesh": -1.02, "parting_C1–N2_Å": 2.45, "bonded": "C to 2 Mo and 1 Si; N to 2 Mo and 1 Si"}}, "at_the_top": {"bonds_to_the_slab_Å": {"C1–Mo(s)": [2.02, 2.02], "C1–Si(s)": [2.06], "N2–Si(s)": [1.95], "N2–Mo(s)": [2.18, 2.18]}, "own_bonds_Å": {"C1–N2": 1.71, "N2–H3": 1.02}, "bader_charge_e": -1.76, "bader_charges_e": {"C1": -0.89, "N2": -1.28, "H3": 0.41}, "work_function_eV": {"clean": 4.92, "with_it": 4.67}, "d_band_centre_of_the_bonded_atoms_when_clean_eV": -0.32, "largest_move_of_a_slab_atom_Å": 0.22, "wavenumbers_cm-1": "361i 218 360 460 510 520 758 995 3389", "structure_Å": "C1 0.00 0.00 0.21; N2 -1.25 1.16 0.31; H3 -1.41 1.31 1.31; Si(s) 1.28 -1.19 -0.89; Mo(s) 0.51 1.62 -0.88; Mo(s) -1.57 -0.63 -0.88; Si(s) -2.37 2.20 -0.91"}}, "run_times": ["a search for a fragment's poses with the learned potential PET-MAD (57 atoms): 163 s on 16 vCPUs (Intel Xeon).", "a search for a step's saddles with the learned potential PET-MAD (57 atoms): 821 s on 16 vCPUs (AMD EPYC).", "rev-vdW-DF2 search for a saddle and its ends in our DFT code, with the learned potential PET-MAD choosing the steps, 2 runs (57 atoms): 228 to 1,045 s each on 16 vCPUs (AMD EPYC, Intel Xeon).", "rev-vdW-DF2 relaxation of a slab in our DFT code (54 atoms): 20 s on 16 vCPUs (AMD EPYC).", "rev-vdW-DF2 single point on a slab in our DFT code, with a search for lower electronic states, 3 runs (54 to 57 atoms): 14 to 379 s each on 16 vCPUs (AMD EPYC, Intel Xeon).", "r²SCAN+rVV10 single point on a slab in our DFT code, with a search for lower electronic states, 2 runs (54 to 57 atoms): 81 to 105 s each on 16 vCPUs (AMD EPYC, Intel Xeon).", "optB88-vdW single point on a slab in our DFT code, with a search for lower electronic states, 2 runs (54 to 57 atoms): 19 to 35 s each on 16 vCPUs (AMD EPYC).", "RPBE single point on a slab in our DFT code, with a search for lower electronic states, 2 runs (54 to 57 atoms): 16 to 40 s each on 16 vCPUs (AMD EPYC).", "searches for saddles and their ends with a learned potential, and not DFT (57 atoms): 22 s on one shared H100.", "rev-vdW-DF2 force constants of an adsorbate by finite differences in our DFT code (57 atoms): 131 s on 16 vCPUs (AMD EPYC)."]}